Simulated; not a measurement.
{"formula": "ZnMn2O4", "space_group": "I4_1/amd", "property": "a calculation that gave no result", "of": {"calculation": "magnetocrystalline anisotropy", "settings": {"functional": "r2SCAN", "self-consistent": false}}, "method": {"name": "magnetocrystalline anisotropy, for the crystal as relaxed in r²SCAN+U (U = 1.7 eV on Mn)", "program": "dft"}, "notes": ["The remaining notes are on the crystal's structure and ground state.", "In our tests on oxides, the gap in r²SCAN with a U missed measured ones by 0.5 eV on average, and was about as often too wide as too narrow.", "r²SCAN+U can choose the wrong magnetic order, or give one to a crystal that really has none."], "caution": "The crystal's structure or ground state is in some doubt; see the notes after the results.", "structure": {"origin_choice": 2, "cell": {"a": 5.721, "c": 9.265}, "sites": [["Zn", "4a", 0, 0.75, 0.125], ["Mn", "8d", 0, 0, 0.5], ["O", "16h", 0, 0.0237, 0.2546]], "relaxed_in": "r²SCAN+U (U = 1.7 eV on Mn)", "starting_structure": "a measured one from the Crystallography Open Database"}, "ground_state": {"method": "r²SCAN+U", "program": "dft", "energy_above_hull_meV_per_atom": 0, "magnetic_order": "antiferromagnetic"}, "notes_on_the_results": {"notes": ["The anisotropy is not settled, since the spins' response to spin–orbit coupling comes out unstable. An unstable response may be the method's fault, or the calculated collinear order may be no minimum.", "The remaining notes are on the crystal's structure and ground state.", "In its magnetic order, a distortion strains the crystal by up to 0.4%, which is averaged out in the structure that is given."]}, "run_times": {"this_calculation": ["r²SCAN single point with force-theorem magnetic anisotropy, stopped by an error, 3 runs (14 atoms, 4×4×4 k-mesh, spin-polarised): 11 to 68 s each on 16 vCPUs, summing to 2.0 min."]}}